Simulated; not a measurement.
{"material": "amorphous Mg₀.₈Ba₀.₂O₁ on Ge", "family": "amorphous insulators on silicon, germanium and other cubic channels", "design": {"channel": "Ge", "host": "Mg", "guest": "Ba", "share": 0.2, "nitrogen": 0}, "what": "one periodic stack of amorphous Mg₀.₈Ba₀.₂O₁ and Ge(001), with two interfaces", "formula": "Ba15Mg60Ge88O91", "method": "A stack is periodic, with two abrupt interfaces on Ge(001), and has no native oxide, interlayer, hydrogen or fixed charge. The insulator has just enough extra anions to take the electrons of the faces' cut bonds. The insulator was melted and quenched between the faces by the learned potential PET-MAD, with every mass set to 25 u, under restraints that keep the channel whole, its back bonds free of anions, the anions apart and the film unpolarised. Then r²SCAN relaxed it for up to about eight steps at one k-point, with the channel's inner planes held, and lined up the two sides by the potentials at their atoms. The insulator's edges are medians over 6 cells of the glass alone, which PET-MAD quenched and r²SCAN relaxed. They are from PBE0 with 1/ε∞ of exact exchange, in one snapshot of PET-MAD's zero-point and 300 K vibrations. The channel's edges are HSE06's at r²SCAN's lattice, with the valence edge raised as spin–orbit coupling raises r²SCAN's. The code is our DFT code, but for the channel's lattice and spin–orbit shift and the glass's ε∞, which are VASP's.", "check_against_measurements": {"summary": "This method failed its check, against internal photoemission from one group on 12 channels and photoemission from seven groups on silicon. Between channels, a change in the insulator's conduction edge over the channel's valence edge was 0.68 eV off (root mean square), where 0.5 was allowed and predicting no change gives 0.70. A change of insulator was 0.69 eV off for electrons, against 0.64, and 0.87 for holes, against 0.92. Without silica, both were about twice as far off as predicting no change. Against internal photoemission, the conduction edges of insulators other than silica lay 0.5 eV too low on silicon, on average, and 0.5 eV too high on germanium. Barriers for holes were 0.7 eV too high on average, and Al₂O₃'s and HfO₂'s on silicon 0.9 to 2.3 eV too high. Nine of the alloy channels weren't compared, SiGe among them. The channel's gap, which the barrier for electrons subtracts, is unchecked, as are the density, the permittivity and the bonds.", "properties": {}}, "caveats": ["The potential feels no long-range field, and it sets where the ions near the interface end up, and so the interface's dipole. Melting eight pairs again in r²SCAN moved their mean barriers by up to 0.7 eV, and the standard errors leave that out.", "A stack has a gap if r²SCAN gives it over 0.3 eV at its one k-point. The others are averaged in, and the mean is unsound if they are the majority.", "By our own rule, a cell is partly crystallised if its cations' strongest Bragg peak is over half a perfect crystal's. Glassy ones have 0.15 to 0.4 of it, and some lie between.", "The hybrid's gaps of these glasses can miss those of real films by about 2 eV either way. Silica's is 9.9 eV against a measured 8.9 (Afanas'ev and Stesmans, 2000)."], "this_stack": {"electron_barrier_ev": 2.36, "hole_barrier_ev": 2.415, "r2scan_gap_at_one_k_point_ev": 0.925}, "mean_of_all_stacks": {"electron_barrier_ev": 2.576, "hole_barrier_ev": 2.198, "percent_with_a_gap": 90.0}, "partly_crystallised": false, "strongest_bragg_peak_of_the_cations": 0.19, "mean_atom_of_the_channel_faces": {"bonds_to_insulator_anions": 2.062, "bonds_to_insulator_cations": 0.25, "bonds_along_the_face": 0.0, "share_with_under_four_bonds": 0.0}, "largest_force_left_ev_angstrom": 0.149, "quench_ps": 14.1, "structure_from_learned_potential": {"lattice_angstrom": [[11.361, 0.0, 0.0], [0.0, 11.361, 0.0], [0.0, 0.0, 35.353]], "sites_fractional": [["Ge", 0.0471, 0.0413, 0.4055], ["Ge", 0.2548, 0.2494, 0.3892], ["Ge", 0.0429, 0.5151, 0.4044], ["Ge", 0.255, 0.7295, 0.3996], ["Ge", 0.5387, 0.0347, 0.4062], ["Ge", 0.7353, 0.2624, 0.4034], ["Ge", 0.4544, 0.4547, 0.4009], ["Ge", 0.7547, 0.7602, 0.4041], ["Ge", 0.1247, 0.3813, 0.3563], ["Ge", 0.3915, 0.1175, 0.3601], ["Ge", 0.1343, 0.8791, 0.3653], ["Ge", 0.3778, 0.6137, 0.3591], ["Ge", 0.6144, 0.3726, 0.3599], ["Ge", 0.8818, 0.1363, 0.3673], ["Ge", 0.6296, 0.8828, 0.364], ["Ge", 0.8793, 0.6218, 0.3668], ["Ge", 0.9965, 0.2509, 0.3213], ["Ge", 0.2539, 0.9984, 0.3222], ["Ge", 0.001, 0.7516, 0.3248], ["Ge", 0.2518, 0.5015, 0.3182], ["Ge", 0.5006, 0.2482, 0.3192], ["Ge", 0.7573, 0.0056, 0.324], ["Ge", 0.5039, 0.7529, 0.3232], ["Ge", 0.751, 0.5022, 0.3238], ["Ge", 0.125, 0.125, 0.2812], ["Ge", 0.375, 0.375, 0.2812], ["Ge", 0.125, 0.625, 0.2812], ["Ge", 0.375, 0.875, 0.2812], ["Ge", 0.625, 0.125, 0.2812], ["Ge", 0.875, 0.375, 0.2812], ["Ge", 0.625, 0.625, 0.2812], ["Ge", 0.875, 0.875, 0.2812], ["Ge", 0.0, 0.0, 0.241], ["Ge", 0.25, 0.25, 0.241], ["Ge", 0.0, 0.5, 0.241], ["Ge", 0.25, 0.75, 0.241], ["Ge", 0.5, 0.0, 0.241], ["Ge", 0.75, 0.25, 0.241], ["Ge", 0.5, 0.5, 0.241], ["Ge", 0.75, 0.75, 0.241], ["Ge", 0.125, 0.375, 0.2008], ["Ge", 0.375, 0.125, 0.2008], ["Ge", 0.125, 0.875, 0.2008], ["Ge", 0.375, 0.625, 0.2008], ["Ge", 0.625, 0.375, 0.2008], ["Ge", 0.875, 0.125, 0.2008], ["Ge", 0.625, 0.875, 0.2008], ["Ge", 0.875, 0.625, 0.2008], ["Ge", 0.0, 0.25, 0.1607], ["Ge", 0.25, 0.0, 0.1607], ["Ge", 0.0, 0.75, 0.1607], ["Ge", 0.25, 0.5, 0.1607], ["Ge", 0.5, 0.25, 0.1607], ["Ge", 0.75, 0.0, 0.1607], ["Ge", 0.5, 0.75, 0.1607], ["Ge", 0.75, 0.5, 0.1607], ["Ge", 0.125, 0.125, 0.1205], ["Ge", 0.375, 0.375, 0.1205], ["Ge", 0.125, 0.625, 0.1205], ["Ge", 0.375, 0.875, 0.1205], ["Ge", 0.625, 0.125, 0.1205], ["Ge", 0.875, 0.375, 0.1205], ["Ge", 0.625, 0.625, 0.1205], ["Ge", 0.875, 0.875, 0.1205], ["Ge", 0.0029, 0.9939, 0.0787], ["Ge", 0.2496, 0.2515, 0.0777], ["Ge", 0.0029, 0.4986, 0.0821], ["Ge", 0.2527, 0.7456, 0.0783], ["Ge", 0.4967, 0.0042, 0.081], ["Ge", 0.7528, 0.2472, 0.0802], ["Ge", 0.4976, 0.4993, 0.0784], ["Ge", 0.7481, 0.7553, 0.0797], ["Ge", 0.1238, 0.3832, 0.0388], ["Ge", 0.3664, 0.1118, 0.0377], ["Ge", 0.128, 0.8687, 0.037], ["Ge", 0.3783, 0.6234, 0.035], ["Ge", 0.6223, 0.3684, 0.0406], ["Ge", 0.8832, 0.1264, 0.0397], ["Ge", 0.6256, 0.89, 0.0408], ["Ge", 0.8783, 0.6237, 0.0447], ["Ge", 0.0148, 0.2438, 0.9992], ["Ge", 0.2774, 0.9583, 0.9939], ["Ge", 0.0052, 0.7272, 0.0003], ["Ge", 0.2238, 0.5236, 0.9934], ["Ge", 0.5057, 0.2295, 0.001], ["Ge", 0.7282, 0.0372, 0.9986], ["Ge", 0.5061, 0.7657, 0.0006], ["Ge", 0.7763, 0.4775, 0.007], ["Mg", 0.6805, 0.521, 0.4609], ["O", 0.9317, 0.4583, 0.9074], ["O", 0.7783, 0.0827, 0.4969], ["O", 0.2123, 0.9682, 0.9493], ["Ba", 0.2402, 0.7568, 0.9171], ["O", 0.8543, 0.8422, 0.4318], ["O", 0.4165, 0.9497, 0.6911], ["O", 0.3929, 0.792, 0.62], ["Mg", 0.2194, 0.3902, 0.4686], ["Mg", 0.7255, 0.7579, 0.7931], ["O", 0.9526, 0.708, 0.6419], ["O", 0.697, 0.3365, 0.8341], ["Mg", 0.7431, 0.4763, 0.7978], ["Ba", 0.4402, 0.9883, 0.8324], ["Mg", 0.5581, 0.0453, 0.679], ["Mg", 0.6042, 0.1069, 0.4869], ["Mg", 0.5411, 0.7777, 0.6532], ["O", 0.4488, 0.6421, 0.9162], ["O", 0.532, 0.4391, 0.7138], ["Mg", 0.3473, 0.168, 0.5199], ["O", 0.7615, 0.0399, 0.8714], ["Ba", 0.9213, 0.5051, 0.7257], ["O", 0.0782, 0.2715, 0.676], ["Mg", 0.8776, 0.6042, 0.9311], ["O", 0.2034, 0.2525, 0.5008], ["O", 0.5, 0.186, 0.6517], ["Mg", 0.3055, 0.5973, 0.7248], ["O", 0.3768, 0.394, 0.8622], ["O", 0.6142, 0.1354, 0.9758], ["Mg", 0.8067, 0.6135, 0.6258], ["O", 0.619, 0.1429, 0.7245], ["O", 0.9815, 0.895, 0.7327], ["Mg", 0.9016, 0.4043, 0.4729], ["Mg", 0.8416, 0.3743, 0.864], ["O", 0.0105, 0.0352, 0.8944], ["O", 0.2232, 0.9716, 0.7564], ["Mg", 0.0162, 0.8694, 0.6392], ["O", 0.3903, 0.8522, 0.9783], ["O", 0.0674, 0.7292, 0.8646], ["O", 0.3631, 0.7641, 0.8487], ["O", 0.601, 0.5122, 0.5137], ["Mg", 0.1518, 0.2619, 0.557], ["O", 0.5048, 0.9957, 0.4518], ["O", 0.6839, 0.6851, 0.4415], ["Mg", 0.1547, 0.092, 0.7873], ["Ba", 0.175, 0.6958, 0.4949], ["O", 0.6209, 0.719, 0.9707], ["Mg", 0.8981, 0.9383, 0.7805], ["O", 0.5933, 0.1278, 0.8044], ["O", 0.5613, 0.9821, 0.529], ["Mg", 0.8617, 0.102, 0.9175], ["O", 0.5542, 0.5157, 0.8047], ["O", 0.3965, 0.756, 0.5145], ["Mg", 0.5637, 0.5777, 0.7484], ["O", 0.0948, 0.4092, 0.5824], ["Mg", 0.8946, 0.0936, 0.8387], ["Mg", 0.8213, 0.7227, 0.4771], ["Mg", 0.7257, 0.8567, 0.8644], ["O", 0.6036, 0.8794, 0.9051], ["Mg", 0.7419, 0.8135, 0.9422], ["Mg", 0.1434, 0.8861, 0.7159], ["Ba", 0.3742, 0.3618, 0.7811], ["Ba", 0.9342, 0.1098, 0.7075], ["O", 0.2883, 0.0121, 0.5023], ["Mg", 0.5089, 0.2692, 0.7014], ["O", 0.8762, 0.3522, 0.5243], ["O", 0.8828, 0.5143, 0.8305], ["Mg", 0.3667, 0.0416, 0.7361], ["O", 0.26, 0.7511, 0.7077], ["O", 0.8476, 0.1149, 0.7851], ["Mg", 0.6241, 0.5392, 0.6756], ["O", 0.7401, 0.8926, 0.7604], ["Mg", 0.1741, 0.3024, 0.7218], ["O", 0.0456, 0.6492, 0.5497], ["O", 0.8613, 0.8236, 0.8277], ["O", 0.0402, 0.0022, 0.8199], ["Mg", 0.9437, 0.2651, 0.7891], ["Ba", 0.5543, 0.164, 0.5825], ["O", 0.574, 0.4432, 0.9061], ["Mg", 0.2676, 0.2845, 0.9525], ["O", 0.6355, 0.6475, 0.632], ["O", 0.3322, 0.3551, 0.4199], ["Mg", 0.474, 0.4075, 0.4971], ["O", 0.7868, 0.7092, 0.8976], ["O", 0.7964, 0.499, 0.6696], ["O", 0.119, 0.6348, 0.9768], ["O", 0.3018, 0.167, 0.5741], ["O", 0.4998, 0.2396, 0.5083], ["O", 0.8183, 0.3528, 0.7628], ["O", 0.2164, 0.4625, 0.7365], ["O", 0.0133, 0.1658, 0.5636], ["O", 0.9639, 0.203, 0.952], ["Mg", 0.7062, 0.2223, 0.7728], ["O", 0.836, 0.5575, 0.4882], ["Mg", 0.6589, 0.1778, 0.8527], ["Ba", 0.1378, 0.6108, 0.613], ["Ba", 0.7865, 0.7901, 0.7005], ["Mg", 0.9258, 0.7802, 0.5601], ["Mg", 0.6246, 0.0404, 0.9166], ["Ba", 0.1998, 0.7746, 0.7996], ["O", 0.7696, 0.9881, 0.9523], ["O", 0.7363, 0.6169, 0.7607], ["O", 0.1637, 0.1911, 0.9849], ["O", 0.9118, 0.7498, 0.9614], ["O", 0.7698, 0.3675, 0.4385], ["O", 0.0425, 0.8897, 0.5835], ["Mg", 0.1677, 0.1008, 0.4758], ["Mg", 0.1106, 0.103, 0.9374], ["O", 0.0544, 0.4348, 0.448], ["O", 0.7805, 0.0821, 0.5773], ["O", 0.9047, 0.0005, 0.6428], ["O", 0.0287, 0.0191, 0.4545], ["Mg", 0.5558, 0.4252, 0.8516], ["O", 0.2077, 0.2185, 0.9045], ["Mg", 0.9537, 0.0359, 0.5901], ["O", 0.6443, 0.9197, 0.6555], ["O", 0.638, 0.152, 0.4236], ["Ba", 0.9278, 0.3265, 0.6233], ["O", 0.3397, 0.751, 0.4398], ["Mg", 0.9775, 0.4898, 0.5506], ["Mg", 0.4292, 0.6368, 0.4749], ["O", 0.2601, 0.4616, 0.9475], ["O", 0.5209, 0.1603, 0.8886], ["Mg", 0.7361, 0.9527, 0.5381], ["O", 0.4701, 0.9347, 0.766], ["O", 0.2622, 0.1497, 0.8299], ["Mg", 0.8583, 0.3468, 0.9417], ["Mg", 0.3087, 0.8485, 0.6637], ["Ba", 0.2582, 0.9316, 0.571], ["O", 0.5134, 0.498, 0.4444], ["Mg", 0.9012, 0.6682, 0.8534], ["Ba", 0.2668, 0.1531, 0.6498], ["Mg", 0.5076, 0.7607, 0.8824], ["O", 0.5472, 0.6954, 0.7036], ["O", 0.4005, 0.661, 0.7659], ["Mg", 0.4748, 0.6712, 0.8147], ["O", 0.138, 0.6345, 0.4184], ["Mg", 0.001, 0.8896, 0.8611], ["O", 0.4429, 0.2905, 0.9592], ["O", 0.9749, 0.2532, 0.8456], ["Mg", 0.7587, 0.9496, 0.6179], ["O", 0.8652, 0.8452, 0.5109], ["O", 0.166, 0.1523, 0.4185], ["Mg", 0.1137, 0.1412, 0.8614], ["O", 0.7571, 0.2491, 0.9097], ["O", 0.8364, 0.5198, 0.5809], ["O", 0.1616, 0.9337, 0.6611], ["Mg", 0.4362, 0.8051, 0.7312], ["O", 0.0842, 0.2272, 0.7617], ["Ba", 0.5596, 0.7157, 0.5663], ["Mg", 0.7559, 0.4807, 0.5345], ["Mg", 0.4314, 0.9135, 0.4946], ["Mg", 0.353, 0.2251, 0.8727], ["Mg", 0.4047, 0.4787, 0.9119], ["Mg", 0.6216, 0.012, 0.7636], ["Mg", 0.8636, 0.183, 0.5348], ["Ba", 0.1116, 0.4387, 0.8707], ["O", 0.323, 0.5048, 0.4909], ["Mg", 0.5899, 0.2845, 0.9237], ["O", 0.3417, 0.2153, 0.7224], ["O", 0.7525, 0.5122, 0.9586], ["O", 0.7632, 0.8287, 0.5789], ["O", 0.6055, 0.7688, 0.8336], ["Mg", 0.8762, 0.9645, 0.472], ["O", 0.8807, 0.3638, 0.9962], ["Mg", 0.6118, 0.587, 0.9336]]}, "structure_after_r2scan": {"lattice_angstrom": [[11.361, 0.0, 0.0], [0.0, 11.361, 0.0], [0.0, 0.0, 35.353]], "sites_fractional": [["Ge", 0.0426, 0.0443, 0.4043], ["Ge", 0.252, 0.2507, 0.3885], ["Ge", 0.0383, 0.5161, 0.4032], ["Ge", 0.2471, 0.731, 0.399], ["Ge", 0.5353, 0.0323, 0.4052], ["Ge", 0.7282, 0.2613, 0.4028], ["Ge", 0.4484, 0.4568, 0.4004], ["Ge", 0.7508, 0.7591, 0.4026], ["Ge", 0.1229, 0.3823, 0.3558], ["Ge", 0.3887, 0.1185, 0.3601], ["Ge", 0.1303, 0.8817, 0.3651], ["Ge", 0.3723, 0.6168, 0.3591], ["Ge", 0.6094, 0.3731, 0.3597], ["Ge", 0.8786, 0.1393, 0.3671], ["Ge", 0.6286, 0.8832, 0.3631], ["Ge", 0.8753, 0.6216, 0.3663], ["Ge", 0.9957, 0.2507, 0.3207], ["Ge", 0.2524, 0.9982, 0.3217], ["Ge", 0.9999, 0.7508, 0.3243], ["Ge", 0.2515, 0.5011, 0.3176], ["Ge", 0.4989, 0.2472, 0.3186], ["Ge", 0.757, 0.0061, 0.3233], ["Ge", 0.5028, 0.7524, 0.3226], ["Ge", 0.749, 0.5011, 0.3232], ["Ge", 0.125, 0.125, 0.2812], ["Ge", 0.375, 0.375, 0.2812], ["Ge", 0.125, 0.625, 0.2812], ["Ge", 0.375, 0.875, 0.2812], ["Ge", 0.625, 0.125, 0.2812], ["Ge", 0.875, 0.375, 0.2812], ["Ge", 0.625, 0.625, 0.2812], ["Ge", 0.875, 0.875, 0.2812], ["Ge", 0.0, 0.0, 0.241], ["Ge", 0.25, 0.25, 0.241], ["Ge", 0.0, 0.5, 0.241], ["Ge", 0.25, 0.75, 0.241], ["Ge", 0.5, 0.0, 0.241], ["Ge", 0.75, 0.25, 0.241], ["Ge", 0.5, 0.5, 0.241], ["Ge", 0.75, 0.75, 0.241], ["Ge", 0.125, 0.375, 0.2008], ["Ge", 0.375, 0.125, 0.2008], ["Ge", 0.125, 0.875, 0.2008], ["Ge", 0.375, 0.625, 0.2008], ["Ge", 0.625, 0.375, 0.2008], ["Ge", 0.875, 0.125, 0.2008], ["Ge", 0.625, 0.875, 0.2008], ["Ge", 0.875, 0.625, 0.2008], ["Ge", 0.0, 0.25, 0.1607], ["Ge", 0.25, 0.0, 0.1607], ["Ge", 0.0, 0.75, 0.1607], ["Ge", 0.25, 0.5, 0.1607], ["Ge", 0.5, 0.25, 0.1607], ["Ge", 0.75, 0.0, 0.1607], ["Ge", 0.5, 0.75, 0.1607], ["Ge", 0.75, 0.5, 0.1607], ["Ge", 0.125, 0.125, 0.1205], ["Ge", 0.375, 0.375, 0.1205], ["Ge", 0.125, 0.625, 0.1205], ["Ge", 0.375, 0.875, 0.1205], ["Ge", 0.625, 0.125, 0.1205], ["Ge", 0.875, 0.375, 0.1205], ["Ge", 0.625, 0.625, 0.1205], ["Ge", 0.875, 0.875, 0.1205], ["Ge", 0.0008, 0.9951, 0.0793], ["Ge", 0.2486, 0.2519, 0.0784], ["Ge", 0.0014, 0.4996, 0.0823], ["Ge", 0.2517, 0.7459, 0.0788], ["Ge", 0.496, 0.0046, 0.0813], ["Ge", 0.7517, 0.2489, 0.0805], ["Ge", 0.4971, 0.4992, 0.0792], ["Ge", 0.7476, 0.7559, 0.0805], ["Ge", 0.1218, 0.3818, 0.0394], ["Ge", 0.3634, 0.1124, 0.0381], ["Ge", 0.1247, 0.8684, 0.0379], ["Ge", 0.378, 0.6238, 0.0359], ["Ge", 0.6206, 0.3695, 0.0406], ["Ge", 0.8807, 0.1272, 0.0401], ["Ge", 0.6255, 0.889, 0.0416], ["Ge", 0.8742, 0.6239, 0.0448], ["Ge", 0.0153, 0.2408, 0.0003], ["Ge", 0.2738, 0.958, 0.9952], ["Ge", 0.0036, 0.7259, 0.0012], ["Ge", 0.2232, 0.523, 0.9956], ["Ge", 0.5043, 0.2281, 0.0025], ["Ge", 0.7271, 0.0357, 0.9995], ["Ge", 0.5031, 0.768, 0.0019], ["Ge", 0.7744, 0.4772, 0.0072], ["Mg", 0.6715, 0.5231, 0.4599], ["O", 0.9303, 0.4574, 0.9084], ["O", 0.7701, 0.0837, 0.4958], ["O", 0.2093, 0.9681, 0.9505], ["Ba", 0.2325, 0.7578, 0.9169], ["O", 0.8496, 0.8411, 0.4308], ["O", 0.4069, 0.949, 0.6905], ["O", 0.3825, 0.7887, 0.6196], ["Mg", 0.211, 0.3924, 0.4682], ["Mg", 0.7179, 0.7589, 0.7932], ["O", 0.9447, 0.705, 0.6415], ["O", 0.6916, 0.3421, 0.837], ["Mg", 0.7379, 0.4772, 0.7984], ["Ba", 0.433, 0.9914, 0.8312], ["Mg", 0.5492, 0.0432, 0.6774], ["Mg", 0.596, 0.108, 0.4859], ["Mg", 0.532, 0.7744, 0.6522], ["O", 0.4431, 0.6477, 0.9176], ["O", 0.5242, 0.4382, 0.7143], ["Mg", 0.3385, 0.169, 0.5189], ["O", 0.7557, 0.0442, 0.8715], ["Ba", 0.9115, 0.5038, 0.7241], ["O", 0.0709, 0.2712, 0.676], ["Mg", 0.8746, 0.6043, 0.9313], ["O", 0.1946, 0.254, 0.5], ["O", 0.4918, 0.1853, 0.6505], ["Mg", 0.298, 0.5979, 0.7253], ["O", 0.368, 0.3984, 0.8636], ["O", 0.6117, 0.131, 0.9791], ["Mg", 0.7976, 0.6098, 0.6251], ["O", 0.616, 0.1409, 0.7223], ["O", 0.9735, 0.8949, 0.7331], ["Mg", 0.8931, 0.4066, 0.4716], ["Mg", 0.8375, 0.377, 0.8648], ["O", 0.0066, 0.0353, 0.8954], ["O", 0.2152, 0.9717, 0.7564], ["Mg", 0.0079, 0.8676, 0.638], ["O", 0.3877, 0.8547, 0.9802], ["O", 0.0606, 0.7299, 0.8657], ["O", 0.3551, 0.7705, 0.8497], ["O", 0.5922, 0.515, 0.5133], ["Mg", 0.144, 0.2622, 0.5563], ["O", 0.5015, 0.9923, 0.4508], ["O", 0.6766, 0.6859, 0.4399], ["Mg", 0.1478, 0.0939, 0.7869], ["Ba", 0.1657, 0.6995, 0.4947], ["O", 0.6163, 0.7218, 0.9714], ["Mg", 0.8894, 0.9392, 0.7799], ["O", 0.5857, 0.1346, 0.8023], ["O", 0.5522, 0.9845, 0.5282], ["Mg", 0.8588, 0.1037, 0.9178], ["O", 0.5464, 0.5184, 0.8053], ["O", 0.3866, 0.7586, 0.5143], ["Mg", 0.557, 0.579, 0.7487], ["O", 0.0881, 0.4096, 0.582], ["Mg", 0.8886, 0.0948, 0.8381], ["Mg", 0.8154, 0.7236, 0.4754], ["Mg", 0.7188, 0.8597, 0.8644], ["O", 0.6004, 0.8831, 0.9062], ["Mg", 0.7364, 0.8156, 0.9423], ["Mg", 0.1339, 0.8868, 0.7153], ["Ba", 0.37, 0.3612, 0.7806], ["Ba", 0.9281, 0.11, 0.706], ["O", 0.2802, 0.0137, 0.5008], ["Mg", 0.5014, 0.2681, 0.7004], ["O", 0.8698, 0.3525, 0.523], ["O", 0.8798, 0.5155, 0.8311], ["Mg", 0.3574, 0.0423, 0.7351], ["O", 0.2503, 0.7512, 0.7081], ["O", 0.8414, 0.1156, 0.785], ["Mg", 0.6145, 0.5389, 0.6756], ["O", 0.7314, 0.8931, 0.7606], ["Mg", 0.1674, 0.3029, 0.7217], ["O", 0.0338, 0.6487, 0.5481], ["O", 0.8541, 0.8263, 0.8285], ["O", 0.0363, 0.0044, 0.8209], ["Mg", 0.9368, 0.2665, 0.7889], ["Ba", 0.5453, 0.1664, 0.581], ["O", 0.5672, 0.4478, 0.9069], ["Mg", 0.2666, 0.2837, 0.9531], ["O", 0.6252, 0.6439, 0.6309], ["O", 0.3269, 0.3577, 0.4193], ["Mg", 0.4654, 0.4097, 0.4966], ["O", 0.7788, 0.708, 0.8987], ["O", 0.7856, 0.4962, 0.6692], ["O", 0.119, 0.6338, 0.9795], ["O", 0.2943, 0.1668, 0.5732], ["O", 0.4907, 0.2414, 0.507], ["O", 0.8105, 0.354, 0.7634], ["O", 0.2116, 0.4616, 0.7387], ["O", 0.0046, 0.1672, 0.5634], ["O", 0.962, 0.2014, 0.9535], ["Mg", 0.7013, 0.2209, 0.7694], ["O", 0.826, 0.5585, 0.4871], ["Mg", 0.6513, 0.1802, 0.8506], ["Ba", 0.1307, 0.6136, 0.6115], ["Ba", 0.7789, 0.7917, 0.6999], ["Mg", 0.9171, 0.7813, 0.5583], ["Mg", 0.6232, 0.0457, 0.9158], ["Ba", 0.1936, 0.7805, 0.7982], ["O", 0.7684, 0.9887, 0.9533], ["O", 0.7296, 0.6175, 0.7612], ["O", 0.1634, 0.1899, 0.986], ["O", 0.9131, 0.749, 0.9619], ["O", 0.7606, 0.3665, 0.4379], ["O", 0.0358, 0.8883, 0.5826], ["Mg", 0.1591, 0.1029, 0.4749], ["Mg", 0.1079, 0.1026, 0.9376], ["O", 0.0464, 0.4359, 0.4468], ["O", 0.7722, 0.0825, 0.5764], ["O", 0.8952, 0.9976, 0.6421], ["O", 0.0204, 0.0217, 0.4532], ["Mg", 0.5485, 0.4297, 0.8522], ["O", 0.2035, 0.2182, 0.9053], ["Mg", 0.9457, 0.0354, 0.5891], ["O", 0.6353, 0.9163, 0.6546], ["O", 0.6313, 0.1511, 0.4228], ["Ba", 0.9192, 0.325, 0.6223], ["O", 0.3309, 0.7518, 0.4393], ["Mg", 0.9697, 0.4878, 0.5503], ["Mg", 0.4188, 0.6392, 0.4743], ["O", 0.2602, 0.4612, 0.9503], ["O", 0.516, 0.1648, 0.8882], ["Mg", 0.7276, 0.954, 0.5367], ["O", 0.4617, 0.9363, 0.7657], ["O", 0.2564, 0.1526, 0.8298], ["Mg", 0.8578, 0.3461, 0.9429], ["Mg", 0.2987, 0.8467, 0.6633], ["Ba", 0.2535, 0.9296, 0.5698], ["O", 0.5048, 0.5002, 0.4442], ["Mg", 0.8946, 0.6701, 0.8534], ["Ba", 0.2583, 0.1533, 0.6488], ["Mg", 0.5002, 0.7669, 0.8833], ["O", 0.5394, 0.6947, 0.7033], ["O", 0.393, 0.6642, 0.7664], ["Mg", 0.4667, 0.6741, 0.8152], ["O", 0.1297, 0.637, 0.4177], ["Mg", 0.9957, 0.8908, 0.8613], ["O", 0.4425, 0.287, 0.9605], ["O", 0.968, 0.2537, 0.846], ["Mg", 0.7489, 0.949, 0.6167], ["O", 0.8567, 0.8473, 0.5094], ["O", 0.1613, 0.1535, 0.4175], ["Mg", 0.1083, 0.1403, 0.8613], ["O", 0.7518, 0.2479, 0.9133], ["O", 0.8264, 0.5146, 0.5805], ["O", 0.1519, 0.9342, 0.6609], ["Mg", 0.429, 0.8061, 0.7305], ["O", 0.076, 0.2262, 0.7611], ["Ba", 0.5538, 0.7134, 0.5651], ["Mg", 0.748, 0.4805, 0.5332], ["Mg", 0.4235, 0.9151, 0.4936], ["Mg", 0.3468, 0.2285, 0.8726], ["Mg", 0.3987, 0.4846, 0.9124], ["Mg", 0.6133, 0.0128, 0.7622], ["Mg", 0.8559, 0.1837, 0.5337], ["Ba", 0.1057, 0.439, 0.8683], ["O", 0.3139, 0.5067, 0.4908], ["Mg", 0.5853, 0.2891, 0.9231], ["O", 0.3348, 0.2147, 0.7223], ["O", 0.7487, 0.5143, 0.9593], ["O", 0.7552, 0.8287, 0.5776], ["O", 0.598, 0.7718, 0.8341], ["Mg", 0.867, 0.9663, 0.47], ["O", 0.8819, 0.3677, 0.9973], ["Mg", 0.6097, 0.5918, 0.9332]]}, "definitions": "The barrier for holes is the channel's valence edge less the insulator's, and that for electrons is the insulator's conduction edge less the channel's. By our own rule, the glass's valence edge passes over one filled level for every 20 anions, which in oxides usually puts it 0.2 to 0.7 eV under the highest, and with nitrogen can put it further. Its conduction edge passes over up to as many empty levels that are spread over fewer than ten atoms.", "run_times": ["r²SCAN and HSE06 on the channel's crystal in our DFT code (8 atoms): 44 s on 16 vCPUs (Intel Xeon).", "melt, quench and vibrations of the glass with PET-MAD, 6 runs (120 atoms): 1,067 to 2,972 s each on 4 vCPUs (AMD EPYC, Intel Xeon).", "r²SCAN relaxation of the glass in our DFT code, 6 runs (120 atoms): 136 to 436 s each on 16 vCPUs (AMD EPYC, Intel Xeon).", "levels of the glass in our DFT code, once with HSE06 and twice with dielectric-dependent PBE0, 6 runs (120 atoms): 425 to 1,077 s each on 16 vCPUs (AMD EPYC, Intel Xeon).", "melt and quench of the insulator on the channel with PET-MAD, 10 runs (254 atoms): 1,263 to 3,020 s each on 16 vCPUs (AMD EPYC).", "r²SCAN relaxation of the stack in our DFT code, 10 runs (254 atoms): 284 to 1,009 s each on 16 vCPUs (AMD EPYC, Intel Xeon)."]}